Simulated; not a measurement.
{"formula": "NiRhP6", "space_group": "C2/m", "property": "band gap", "method": {"name": "HSE06, without phonons or spin–orbit coupling", "program": "dft", "known_error": "In our tests HSE06 closed several narrow gaps, of up to 0.3 eV, and an optical one of 0.75 eV. A zero can also be false where the real crystal has a lower symmetry."}, "notes": ["The run keeps the crystal's symmetry, so it could miss a gap that needs orbitals or charges to order."], "caution": "Some of these results are doubtful; see the notes after them.", "values": {"band_gap_eV": 0.0, "sizes_of_the_largest_moments_within_atomic_spheres_μB": {"Ni": 0.75}}, "structure": {"cell": {"a": 11.185, "b": 7.921, "c": 7.924, "beta": 134.86}, "sites": [["Ni", "4e", 0.25, 0.25, 0], ["Rh", "4f", 0.25, 0.25, 0.5], ["P", "4i", 0.1421, 0, 0.2793], ["P", "4i", 0.1463, 0, 0.002], ["P", "8j", 0.0033, 0.3597, 0.8589], ["P", "8j", 0.1407, 0.1446, 0.6454]], "relaxed_in": "r²SCAN", "starting_structure": "a calculated one from the Alexandria database"}, "ground_state": {"method": "r²SCAN", "program": "dft", "energy_above_hull_meV_per_atom": 27, "band_gap_eV": 0.0, "magnetic_order": "ferromagnetic", "kind_of_order_is_decided_in_this_method": false}, "notes_on_the_results": {"notes": ["Neither spin has a gap at the Fermi level in HSE06.", "HSE06's run for the gap ends with other moments than the ground state's: the net moment per formula unit goes from 0.24 to 1.02 μB and the moment on one Ni goes from 0.13 to 0.75 μB.", "The remaining notes are on the crystal's structure and ground state.", "DFT often gives a metal weak moments that the real one lacks, so this one's may not be real."]}, "run_times": {"this_property": ["HSE06 single point with band energies (16 atoms, 4×4×4 k-mesh, bands at 9 k-points, spin-polarised): 72 s on 16 vCPUs (AMD EPYC)."]}}